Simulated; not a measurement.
{"formula": "Gd2V2O7", "space_group": "P-1", "property": "refractive index and optical absorption", "method": {"name": "r²SCAN+U by independent particles, moved to HSE06's gap, without excitons, local fields, phonons or spin–orbit coupling", "program": "dft", "known_error": "We have no test on magnets, and in our tests on 54 other crystals with direct gaps over 1.2 eV, it missed the refractive index measured below the gap by 3% on average."}, "notes": ["The onsets share the error of HSE06's gap. In our tests on 44 magnetic insulators of 3d metals, HSE06 missed the measured gap, mostly an edge of absorption, by 0.7 eV on average, and was usually too wide.", "Coordinates of k are in the reciprocal axes of the conventional cell.", "The remaining notes are on the crystal's structure and ground state.", "In our tests on oxides, the gap in r²SCAN with a U missed measured ones by 0.5 eV on average, and was about as often too wide as too narrow.", "r²SCAN+U can choose the wrong magnetic order, or give one to a crystal that really has none."], "caution": "Some of these results are doubtful; see the notes after them.", "structure": {"cell": {"a": 6.733, "b": 6.869, "c": 6.933, "alpha": 87.02, "beta": 63.43, "gamma": 85.34}, "sites": [["Gd", "2i", 0.2224, 0.4093, 0.2227], ["Gd", "2i", 0.2437, 0.8452, 0.828], ["V", "2i", 0.2242, 0.9274, 0.3469], ["V", "2i", 0.3111, 0.3368, 0.7076], ["O", "2i", 0.0195, 0.8854, 0.6382], ["O", "2i", 0.1408, 0.1819, 0.9313], ["O", "2i", 0.1528, 0.4633, 0.5912], ["O", "2i", 0.2327, 0.7594, 0.1743], ["O", "2i", 0.3791, 0.5154, 0.8524], ["O", "2i", 0.403, 0.1312, 0.236], ["O", "2i", 0.4451, 0.8099, 0.445]], "relaxed_in": "r²SCAN+U (U = 1 eV on V)", "starting_structure": "a calculated one from the Alexandria database"}, "values": {"refractive_index_at_long_wavelengths": 2.08, "electronic_permittivity": 4.32, "refractive_index_at_589_nm": 2.14, "refractive_index_at_589_nm_by_polarisation": {"at 49° from b": 2.09, "at 29° from c": 2.11, "at 49° from a": 2.22}, "birefringence_at_long_wavelengths": 0.099, "birefringence_at_589_nm": 0.128, "abbe_number": null, "onset_of_direct_absorption_at_1_per_μm_eV": 2.77, "onset_above_band_gap_eV": 0.11, "onset_of_direct_absorption_at_10_per_μm_eV": 3.65, "direct_absorption_at_589_nm_per_μm": 0, "efficiency_of_an_ideal_solar_cell_0.5_μm_thick_by_direct_absorption_percent": 6.9}, "ground_state": {"method": "r²SCAN+U", "program": "dft", "energy_above_hull_meV_per_atom": 80, "magnetic_order": "ferrimagnetic", "kind_of_order_is_decided_in_this_method": false}, "notes_on_the_results": {"notes": ["Every transition is moved up by 1.57 eV, which makes the least direct gap 2.71 eV, as in HSE06. The band gap in HSE06 is 2.67 eV, and without phonons nothing is absorbed between the two.", "The transition across r²SCAN+U's least direct gap, at the zone-boundary point k = (0, 0.5, 0.5), is weak: its Kane energy 2|p|²/m is 0.02 eV, as a mean over polarisations. No transition at that point up to 3.0 eV higher has a mean Kane energy of 1 eV.", "The polarisations' onsets lie close together: their spread, from where one reaches 1 per μm to where all do, is 0.08 eV.", "Up to 10 eV, the mean ε₂, smoothed, has peaks of 0.73 at 3.3 eV, 0.55 at 3.7 eV, 0.65 at 4.3 eV and 5.9 at 7.9 eV.", "The mean index rises by 0.0692 from 656 to 486 nm, for an Abbe number of 16.5, which doesn't count, since the crystal absorbs at or near those wavelengths.", "Sunlight (AM1.5G) offers 4.3 mA/cm² above the band gap of 2.67 eV, of which a film 500 nm thick on a mirror, with no reflection at its front, absorbs 3.2. With only the radiative loss of a perfect absorber with that gap, a film's efficiency would be 6.9%. That is as uncertain as the absorption near the edge.", "The shift exceeds the gap that it corrects, so the strength of the absorption near the edge is uncertain. Where that absorption is strong, the index is uncertain too, even at long wavelengths. In a magnet one shift for all transitions is crude, and those within an ion's own shell, which colour many such crystals, are missing. r²SCAN+U misplaces the f levels of Gd, so the transitions from or to them are unreliable.", "The remaining notes are on the crystal's structure and ground state.", "Another structure of this formula, one from the Materials Project in space group Fd-3m, lies 18 meV per atom below the crystal.", "The magnetic order is undecided, since the lowest states are too close to rank with confidence.", "The gap depends on the order: in r²SCAN+U and on the same k-points, another state, with opposed spins and no net moment, has a gap that is 0.12 eV wider."]}, "run_times": {"this_property": ["HSE06 single point with band energies (22 atoms, 3×3×3 k-mesh, bands at 4 k-points, spin-polarised): 1.7 min on 16 vCPUs (AMD EPYC).", "r²SCAN+U single point with independent-particle optics, 2 runs (22 atoms, 180 k-points, spin-polarised): 4.6 min (1 k-point for the optics, 97 empty bands) and 59 min (131 empty bands) on 16 vCPUs (AMD EPYC).", "Together these used 17 vCPU-hours."]}}